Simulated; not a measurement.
{"formula": "Bi2Se3", "space_group": "C2/m", "property": "point defect", "of": {"defect": "interstitial Se"}, "method": {"name": "r²SCAN+rVV10 supercell at one k-point, searched from several starting structures in PBEsol, corrected for its size, and set against HSE06's band edges", "program": "VASP 6.6.1, with our DFT code for the band edges and the permittivity, and pydefect 0.10.1 for the correction", "known_error": "This sort of defect wasn't checked systematically, but donors' levels deeper than 0.1 eV were 0.4 eV from measured ones on average, and anion vacancies' 0.6 eV; formation energies were 0.5 eV off for Schottky and Frenkel pairs, nearly all in halides, and a like calculation of neutral oxygen vacancies was 0.8 eV off."}, "notes": ["Charges from 0 to −2 were calculated, in a supercell of 50 atoms whose images lie 9.6 Å apart. There, at one mean-value k-point, away from Γ, VASP relaxed eleven defect structures with PBEsol, and then, with r²SCAN+rVV10, the best at each charge that the defect held. A relaxation stops, often at its first step in the second functional, once it is predicted to gain under 4 meV more in the first or 8 meV in the second, and that gain is counted. One that runs out of steps may have up to 50 meV left. The size correction (after Kumagai and Oba) uses a static permittivity of 14 to 81 by axis.", "The remaining notes are on the crystal's structure and ground state.", "The ground state's two gaps alone don't show whether spin–orbit coupling has inverted the bands.", "Without spin–orbit coupling, the gap in r²SCAN+rVV10 of a compound of Pb, Bi or Po can be far wider than the real one, as it is in PbTe and Bi₂Te₃.", "With spin–orbit coupling a gap in r²SCAN+rVV10 is usually too narrow, unless the bands are inverted, so it needn't be nearer the real one than the gap without."], "caution": "Some of these results are doubtful; see the notes after them.", "structure": {"cell": {"a": 14.923, "b": 4.044, "c": 9.557, "beta": 93.8}, "sites": [["Bi", "4i", 0.0217, 0, 0.2916], ["Bi", "4i", 0.2331, 0, 0.6989], ["Se", "4i", 0.1705, 0, 0.1391], ["Se", "4i", 0.3597, 0, 0.5049], ["Se", "4i", 0.4323, 0, 0.1439]], "relaxed_in": "r²SCAN+rVV10", "starting_structure": "a calculated one from the Materials Cloud three-dimensional crystals database, as copied in the data set Massive Atomic Diversity"}, "values": {"host_band_gap_eV": 0.84, "stable_charges": [0, -2], "further_charges_may_be_stable": true, "transition_levels": [{"charges": "0/-2", "above_valence_band_eV": 0.62, "below_conduction_band_eV": 0.22}], "formation_energy_with_fermi_level_at_valence_band_top_eV": {"0": 1.27, "-1": 2.36, "-2": 2.51}, "formation_energy_with_fermi_level_in_mid_gap_eV": 1.27, "growth_for_these_energies": {"favours_the_defect": "most", "chemical_potentials_from_elements_at_0_K_eV": {"Se": -0.21}, "in_equilibrium_with": ["solid BiSe₂ from the Materials Project"]}, "opposite_growth": {"chemical_potentials_from_elements_at_0_K_eV": {"Se": -0.34}, "in_equilibrium_with": ["solid Bi₈Se₉ from the Materials Project"], "adds_to_formation_energy_eV": 0.13}, "capture_of_a_carrier": {"charge_before": -1, "captures": "electron", "zero_phonon_line_eV": 0.69, "relaxation_energy_eV": 0.52, "mean_phonon_energy_meV": 14, "huang_rhys_factor": 38.0, "classical_barrier_to_nonradiative_capture_eV": 0.01, "emission_peak_if_radiative_eV": null, "emission_width_at_300_K_eV": null}}, "ground_state": {"method": "r²SCAN+rVV10", "program": "our DFT code", "energy_above_hull_meV_per_atom": 62, "magnetic_order": "none"}, "notes_on_the_results": {"notes": ["Aligned by the mean electrostatic potential, HSE06's valence-band top lies 0.17 eV below r²SCAN+rVV10's, and its conduction-band bottom 0.09 eV above r²SCAN+rVV10's, whose gap is 0.59 eV with the supercell's settings. These values leave out spin–orbit coupling, which narrows the ground state's gap by 0.23 eV. Unless it is said below, a deep level stays put while those edges move, so its depth changes by that edge's shift.", "The level (0/−2) takes more than one electron at once (negative U), and there the charge −1 lies 0.46 eV higher.", "At a charge of −2, it has 4 Bi at 2.79 to 3.12 Å and 3 Se at 3.16 to 3.39 Å, and one Bi atom has moved 2.3 Å away from it. At a charge of 0, it has 1 Se at 2.35 Å and 1 Bi at 2.70 Å, and one Se atom has moved 1.1 Å away from it.", "From its element at 0 K, whatever else that would form, it costs 0.22 eV less.", "At a charge of −1 the defect can capture an electron from the conduction-band bottom, which frees 0.69 eV. The atoms then move, by 6.4 amu^½ Å in mass-weighted distance, and give 0.52 eV to phonons, so the emission peaks at 0.17 eV. Of that relaxation, 0.08 eV is the correction for the cell's size, mostly for the ions' polarisation beyond it. The motion and its forces are only those within the cell. By the forces that set off that motion, the phonons' mean energy is 14 meV, and so the Huang–Rhys factor is 38. That makes the band 0.20 eV wide at half its height in the cold, and 0.39 eV at 300 K. The two states' parabolas cross 0.01 eV up, which is the classical barrier to capture without light. Any error in HSE06's gap passes into these energies. This capture is at the level (−1/−2), 0.15 eV above the valence-band top and 0.69 eV below the conduction-band bottom. That isn't among the levels above, since the state at a charge of −1 misses being stable by 0.46 eV where it comes nearest. In that state, with one unpaired electron and 67% of the atoms' spin on two Se, it has 4 Bi at 2.78 to 3.10 Å and 3 Se at 3.16 to 3.37 Å, and one Bi atom has moved 2.2 Å away from it. Stiff modes rule the phonons' mean energy, so the Huang–Rhys factor is a lower bound. By these energies so much of what the capture frees goes to phonons that it would hardly give light, so its peak and width are only for information. In our tests in GaN, this method's emission peaks were 0.15 to 0.9 eV too low.", "No run was made at a positive charge, since the search stops where PBEsol shows no level of the defect's own for more holes, so such a state isn't ruled out. That near the conduction-band bottom, and at so high a charge, (0/−2) may not lie in the gap at all, given the error of the correction for the cell's size.", "Each charge's spin was chosen in PBEsol, at a k-point that splits degenerate levels, so a higher one may be the true one. Only its likeliest places were calculated, so a lower one may have been missed. At a charge of −2 it has pushed one Bi so far that it may have taken that atom's site, and left that atom as the interstitial. The two may then cost less apart. Only the nearest neighbours are listed, so longer bonds may be left out.", "The remaining notes are on the crystal's structure and ground state.", "The crystal lies 62 meV per atom above another structure of this formula, a measured one (COD 9011965) in space group R-3m."]}, "run_times": {"this_property": ["Our DFT code, r²SCAN single point, 2 runs (10 atoms): 9 s (40 k-points) and 14 s (144 k-points) on 4 vCPUs (AMD EPYC).", "Our DFT code, r²SCAN single point with band energies (10 atoms, 96 k-points, bands at 140 k-points): 14 s on 16 vCPUs (AMD EPYC).", "Our DFT code, r²SCAN single point with band energies, 5 runs (10 atoms): from 15 s (81 k-points, bands at 4 k-points) to 21 s (96 k-points, bands at 39 k-points) on 4 vCPUs (AMD EPYC), summing to 87 s.", "Our DFT code, HSE06 single point with band energies (10 atoms, 60 k-points, bands at 6 k-points): 3.0 min on 16 vCPUs (AMD EPYC).", "Our DFT code, r²SCAN DFPT Γ-point phonons, permittivity and Born charges with their ground state (10 atoms, 144 k-points, further k-points of its own for the field's response): 2.1 min on 16 vCPUs (AMD EPYC).", "pydefect, finite-size charge corrections, 9 runs: 2 to 4 s each on 4 vCPUs, summing to 23 s.", "Its runs, timed or not, include those on the perfect crystal, and any on an element, but not those behind its hull of competing phases."]}}